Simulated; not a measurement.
{"formula": "Sr2ZnReO6", "space_group": "I4/m", "property": "lattice thermal conductivity", "of": {"temperature_K": 600}, "method": {"name": "the phonons' Boltzmann equation with three-phonon, four-phonon and isotope scattering but none by electrons or spins, and wave-like tunnelling between branches, on forces from r²SCAN", "program": "The DFT code, phono3py 4.13 and FourPhonon 1.3, with our own scripts for the force constants", "known_error": "In our tests near 300 K, some in PBEsol, crystals that were too anharmonic for this method or had imaginary modes came out at 0.3 to 4 times the measured value."}, "notes": ["An element's sites are numbered in the order in which the structure lists them.", "The supercells' electrons are smeared by 0.2 eV, which weakens any anomaly that comes from the Fermi surface.", "Wavevectors q are in the reciprocal axes of the conventional cell.", "The values leave out spin–orbit coupling.", "The remaining notes are on the crystal's structure and ground state.", "Without a U, r²SCAN can turn an insulating oxide or halide with moments into a metal.", "The magnetic orders were compared without spin–orbit coupling, which is strong on Re, and can change which is lowest.", "r²SCAN can give a metal moments that are too large, or that the real one lacks, and can choose the wrong order."], "caution": "Some of these results are doubtful; see the notes after them.", "values": {"conductivity_W_per_m_K": null}, "structure": {"cell": {"a": 5.538, "c": 8.071}, "sites": [["Sr", "4d", 0, 0.5, 0.25], ["Zn", "2a", 0, 0, 0], ["Re", "2b", 0, 0, 0.5], ["O", "4e", 0, 0, 0.2596], ["O", "8h", 0.219, 0.3023, 0]], "relaxed_in": "r²SCAN", "starting_structure": "a measured one from the Crystallography Open Database"}, "ground_state": {"method": "r²SCAN", "program": "dft", "energy_above_hull_meV_per_atom": 19, "magnetic_order": "ferromagnetic"}, "notes_on_the_results": {"notes": ["The conductivity isn't settled, since at 600 K the calculated widths of its phonons are on average 13.8% of their frequencies, and we trust this perturbation theory only up to 8%. The fitted force constants give no imaginary phonon.", "The solution itself came to 1.39 W/(m K), as a mean over directions. That and the figures below may be far off, and count as no values. In our tests, crystals that were too anharmonic mostly came out at 0.4 to 0.9 times their measured conductivities, but CuI at 4 times. The force constants were fitted to the forces in 124 randomly displaced supercells, without the long-range forces of Born charges, which need a gap.", "By direction, the solution came to 1.38 W/(m K) in the plane of a and b, and 1.43 along c.", "The forces are those of the ferromagnetic state that was calculated, at 0 K. Heat that the spins carry is left out, and so is their scattering of phonons. That scattering would lower the lattice's part, above all where the spins are disordered. In r²SCAN the crystal has no gap, or one of under 0.1 eV. Heat that electrons carry, which is most of a good metal's, is left out, and so is their scattering of phonons. In our test, InAs, InSb and black phosphorus, whose calculated gaps are under 0.1 eV, came within 13% of their measured conductivities. Cu, TiC and θ-TaN came within 15% of the lattice's part in published calculations that have that scattering, but W was 4 times as high. Al was about 2 to 3.5 times as high as published even without it. TiN, HfN, TaC and NbC, which were checked for their high values, were 4 to 9 times as high as published lattice parts.", "The heat capacity is 3.17 MJ/(m³ K). In displacements as large as classical thermal motion's, the cubic forces are 23% of the harmonic ones. The strongest bonds set that figure, which says little of a loosely held atom. Over all the modes, most of which carry little heat, the phonons' widths are on average 13.8% of their frequencies. Four-phonon collisions make 23% of the scattering of those that carry the heat.", "Half of the heat is carried by phonons below 93 cm⁻¹, and nine tenths below 539, in a spectrum that reaches 819 and whose widest gap runs from 653 to 717. Half is carried by free paths of over 0.69 nm, in modes that hold 6.5% of the heat capacity. Half is carried by phonons that are faster than 2.4 km/s, and half by those that live longer than 0.46 ps. These medians follow whichever modes still carry the heat, so more scattering can raise them.", "By frequency, in steps of 100 cm⁻¹ from zero, the shares of the heat are 52, 18, 3, 8, 6, 8 and 3%, with 2% above 700. By branch, counted from the lowest at each wavevector, the first 6 carry 14, 21, 14, 3, 2 and 2%, and the other 24 together 44%.", "These are the 8 modes with the largest shares of the heat on this mesh of 810 wavevectors, each with its number of equivalent wavevectors, its frequency, speed and lifetime, and their joint share: branch 3 at q = (1/9, 0, 0), ×4, 38 cm⁻¹, 5.5 km/s, 3.1 ps, 3.8%; branch 3 at q = (0, 0, 1/5), ×2, 46 cm⁻¹, 5.3 km/s, 3.3 ps, 2.5%; branch 3 at q = (1/9, 1/9, 0), ×4, 51 cm⁻¹, 5.1 km/s, 1.9 ps, 1.8%; branch 2 at q = (1/9, 1/9, 1/5), ×8, 38 cm⁻¹, 2.9 km/s, 3.0 ps, 1.8%; branch 2 at q = (1/9, 0, 1/5), ×8, 30 cm⁻¹, 2.7 km/s, 2.8 ps, 1.6%; branch 1 at q = (1/9, 0, 0), ×4, 17 cm⁻¹, 2.6 km/s, 5.2 ps, 1.4%; branch 1 at q = (1/9, 0, 1/5), ×8, 28 cm⁻¹, 2.5 km/s, 2.6 ps, 1.4%; branch 3 at q = (1/9, 0, 1/5), ×8, 57 cm⁻¹, 4.7 km/s, 0.68 ps, 1.2%. The modes nearest Γ also stand for the longer waves that the mesh misses, so their shares, and those of the lowest frequencies, depend on the mesh. The four-phonon rates are sampled at random, so the lifetime and share of a mode that is scattered mostly that way can be far off.", "It would be 17% higher without four-phonon scattering, the same with one isotope of each element, and 1% lower by relaxation times, which treat every collision as resisting the flow. Tunnelling between modes gives 51% of it, or 0.71 W/(m K), which is left out of the shares of the heat above. Our own correction for the longest sound waves, which phono3py's mesh samples poorly, gives 4% of the conductivity. In grains of 100 nm, whose walls scatter every phonon, it is 1.37 W/(m K), or 99% as much. That includes 0.71 W/(m K) of tunnelling, which was calculated again with the walls' scattering added to the modes' widths. Of the heat in those grains, tunnelling aside, half is carried below 98 cm⁻¹ and nine tenths below 555, and the lowest three branches carry 47%. With tunnelling, the conductivity within such a grain is 1.35 W/(m K) along a, 1.35 along b and 1.40 along c. Tunnelling isn't calculated again for the mean values without four-phonon scattering and with one isotope of each element, but is held at 0.71 W/(m K).", "By the fitted force constants, the lowest optical mode at Γ is 58 cm⁻¹, with 91% of its kinetic energy on O (51% on O1 and 40% on O2); and the lowest mode of the waves that double the cell, at q = (1/2, 1/2, 0), is 47 cm⁻¹, with 69% of its kinetic energy on O (36% on O2 and 34% on O1) and 31% on Sr. A mode can be low because its atoms are heavy, so these shares needn't show which atom is held most loosely.", "At 600 K its phonons are strongly damped. Heat then also shifts their frequencies, which is left out, and can change the value by a third or more.", "Its harmonic spectrum, by frozen waves, has a mode of 547i cm⁻¹ at the zone-boundary point q = (0, 0, 1), so the crystal may distort at 0 K, and all of this is for the undistorted structure. r²SCAN can invent an imaginary mode in a magnetic metal: in our test it gave a stable ferromagnet (hcp Co) a large one, in two programs. In those waves only one wavevector has an imaginary mode, as in that test, so it may well be invented, and the same error may be in the other modes.", "The remaining notes are on the crystal's structure and ground state.", "A distortion to a lower symmetry strains the crystal by up to 0.4% and shifts atoms by up to 0.01 Å, which is averaged out in the structure that is given."]}, "run_times": {"this_property": ["Drawing of randomly displaced supercells: 1 s on 4 vCPUs (Intel Xeon).", "r²SCAN single point, 132 runs (spin-polarised): from 22 s (30 atoms, 50 k-points) to 1.9 min (50 atoms, 72 k-points) on 16 vCPUs, summing to 1.9 h.", "phono3py and FourPhonon, phonon Boltzmann transport with three-phonon scattering and randomly sampled four-phonon processes, after a fit of force constants to given forces (10 atoms, 810 three-phonon q-points): 2.7 min on 16 vCPUs (AMD EPYC).", "Together these used 30 vCPU-hours."]}}